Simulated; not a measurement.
{"title": "On α-AlF₃(01-12) at its fivefold site, one Al atom takes 2 acnac in exchange for the surface's halide", "sort": "ligand exchange", "process": "A model of a step in thermal atomic layer etching. Materials and reagents are varied systematically, so this pair needn't be a known or workable etch.", "surface": "α-AlF₃(01-12) at its fivefold site. The reacting atom is one of the top Al atoms, chosen for its low coordination. It starts with 5 F as neighbours, of which no F is terminal.", "notation": "Each energy is that of its equation's right side less the left, so it's negative where energy is released. What isn't in square brackets is a gas. acnac is 4-iminopent-2-en-2-olate.", "series": [{"series": "On fluorides and fluorinated surfaces, a metal atom takes 2 acnac in exchange for the surface's halide", "what_changes": "the surface", "here": "α-AlF₃(01-12) at its fivefold site"}, {"series": "On surfaces of AlF₃, a metal atom takes 2 acnac in exchange for the surface's halide", "what_changes": "the face or the site", "here": "α-AlF₃(01-12) at its fivefold site"}, {"series": "On α-AlF₃(01-12) at its fivefold site, one Al atom takes 2 of an anionic ligand in exchange for the surface's halide", "what_changes": "the ligand", "here": "acnac"}, {"series": "On α-AlF₃(01-12) at its fivefold site, one Al atom takes one acnac after another", "what_changes": "their number", "here": 2}], "method": {"slab": "The slab was cut from the crystal, at r²SCAN+rVV10's lattice, as a stoichiometric and nonpolar one whose ending the learned potential PET-MAD chose. Both its sides were relaxed in r²SCAN+rVV10 before its lowest atoms were held. For this record DFT relaxed all but the 56 held atoms of the slab's 192 (Al₄₈F₁₄₄), in a periodic cell of 13.87 by 13.87 Å at 88° (1.92 nm²) that is 30 Å high.", "dft": "Plane-wave PAW DFT in our DFT code, with a cutoff of 570 eV (around which the plane waves fade out), the Γ point alone, Gaussian smearing of 0.02 eV and a dipole correction. Each gas is one molecule in a box, at the same cutoff. Structures were converged on r²SCAN+rVV10's own forces, to 0.03 eV/Å unless a doubt says otherwise, by our optimiser, in which a learned potential only chooses the next point. Each energy is then a single point with a search for lower electronic states, magnetic ones included. The values in HSE06-D3(BJ), rev-vdW-DF2, RPBE and ωB97M-V are such single points on r²SCAN+rVV10's structures, and not those methods' own minima or saddles. RPBE has no dispersion term, so can put a state that dispersion binds, as it does a large adsorbed molecule, far too high.", "search": "Each changed surface was searched with the potential PET-MAD-S 1.6, learned from r²SCAN without spin, with D3(BJ) added, in 144 to 576 relaxations from random starts, short hot dynamics, ligands placed anew and hops of anions. Only forms in which every ligand is whole and bonded to the reacting atom, and no other metal atom has moved by over 1.6 Å, were counted. Those counts include a deeper search, from new starts and with more moves of anions, for the surface with 2 acnac on its Al atom and 2 F fewer and the surface without its Al atom and 3 F. The vacancy was also searched without the limit on moves. More starts were then made from these states' forms and their relatives' (with other ligands, or more or fewer, on this slab or a like one), and most were first relaxed and ranked with a second learned potential. Such a start led DFT to the given form of [the surface without its Al atom and 3 F, with its other metal atoms free to change sites]. This record's counts and times leave out that ranking, and the starts that weren't kept. Molecules' shapes and spins were searched with the learned potential OrbMol-v2. DFT relaxed the lowest one or few of each, and its own lowest is given. A lower form may exist.", "crystal": "The bulk crystal is AlF₃ in the space group R-3c, relaxed in r²SCAN+rVV10, with a 5×5×5 mesh of k-points."}, "known_errors": ["This sort missed our check against the temperatures at which chlorosilanes and TiCl₄ begin to etch fluoride powders, which tests only an order. Over 17 cases, the energy of an atom's whole removal from one flat face in r²SCAN+rVV10 put 28 of 38 like pairs (74%) in the measured order, where the mark was 75% and chance gives 50%. Those cases rest on seven slabs, and no other ligand or sort of surface was tested.", "A search with twice the effort and another seed led DFT to a form of one of the changed surfaces over 0.1 eV lower in 11 of 46 repeated cases (by up to 1.33 eV). Those repeats were made without any deeper search. On halides, slabs with 1.5 to 2.1 times the atoms changed 12 cases' energies by 0.076 eV on average (2.1% of their mean size), and by at most 0.22. VASP, on the same structures and where it found the same total moments, changed 26 cases' energies by 0.035 eV on average (1.3% of their mean size), and by at most 0.18. A finer k-mesh changed 24 cases' energies by 0.007 eV on average (0.2% of their mean size), and by at most 0.08.", "With two or more ligands on the atom, one search alone can miss a far lower form. ", "Molecules and crystals passed our check of the changes between like cases, against measured or tabulated enthalpies, which include the vibrations that these energies lack. r²SCAN+rVV10's mean errors, with their shares of the enthalpies' mean size, were 0.17 eV (5%) for 19 sublimations of halides, 0.10 eV (9%) for 13 gaseous dimers and adducts, 0.31 eV (33%) for 9 gas reactions that each exchange two to four F for Cl (half of it from InF₃ alone) and 0.33 eV (35%) for 4 reactions that form gaseous acetylacetonates. In the first two groups its values mostly lie above the enthalpies. On r²SCAN+rVV10's structures the four shares were 4, 8, 50 and 52% in HSE06-D3(BJ); 11, 10, 39 and 46% in rev-vdW-DF2; 43, 42, 41 and 53% in RPBE; 4, 5, 35 and 24% in ωB97M-V.", "Energies are electronic ones, extrapolated to no smearing, with no zero-point, thermal or entropy terms and no spin–orbit coupling. They hold for this slab and coverage, and the slab's size wasn't varied for this case.", "These are differences between minima. No barrier was calculated, nor any decomposition of the ligands, and each gas is the one written molecule, though some would condense or form larger ones."], "values": [{"quantity": "energy to take up the last ligand from its acid", "definition": "[the surface with 1 acnac on its Al atom and 1 F fewer] + Hacnac → [the surface with 2 acnac on its Al atom and 2 F fewer] + HF", "eV": {"r²SCAN+rVV10": 0.44, "HSE06-D3(BJ)": 0.52, "rev-vdW-DF2": 0.51, "RPBE": 1.84, "ωB97M-V": 0.28}, "agreement": "The 4 methods with dispersion agree on the sign, and span 0.24 eV, or 55% of r²SCAN+rVV10's value. RPBE, without dispersion, has the same sign as r²SCAN+rVV10."}, {"quantity": "energy for the atom to leave with its ligands", "definition": "[the surface with 2 acnac on its Al atom and 2 F fewer] → [the surface without its Al atom and 3 F] + AlF(acnac)₂", "eV": {"r²SCAN+rVV10": 5.42, "HSE06-D3(BJ)": 4.81, "rev-vdW-DF2": 4.42, "RPBE": 0.91, "ωB97M-V": 5.42}, "agreement": "The 4 methods with dispersion agree on the sign, and span 1.00 eV, or 18% of r²SCAN+rVV10's value. RPBE, without dispersion, has the same sign as r²SCAN+rVV10."}, {"quantity": "energy for the atom to leave as its plain halide", "definition": "[the starting surface] → [the surface without its Al atom and 3 F] + AlF₃", "eV": {"r²SCAN+rVV10": 5.7, "HSE06-D3(BJ)": 5.23, "rev-vdW-DF2": 4.76, "RPBE": 3.24, "ωB97M-V": 5.46}, "agreement": "The 4 methods with dispersion agree on the sign, and span 0.94 eV, or 16% of r²SCAN+rVV10's value. RPBE, without dispersion, has the same sign as r²SCAN+rVV10."}, {"quantity": "energy of the whole removal from this site", "definition": "[the starting surface] + 2 Hacnac → [the surface without its Al atom and 3 F] + AlF(acnac)₂ + 2 HF", "eV": {"r²SCAN+rVV10": 4.79, "HSE06-D3(BJ)": 4.33, "rev-vdW-DF2": 4.07, "RPBE": 2.93, "ωB97M-V": 4.57}, "agreement": "The 4 methods with dispersion agree on the sign, and span 0.72 eV, or 15% of r²SCAN+rVV10's value. RPBE, without dispersion, has the same sign as r²SCAN+rVV10."}, {"quantity": "energy of the vacancy's healing", "definition": "[the surface without its Al atom and 3 F] → [the surface without its Al atom and 3 F, with its other metal atoms free to change sites]", "eV": {"r²SCAN+rVV10": -0.71, "HSE06-D3(BJ)": -0.54, "rev-vdW-DF2": -0.72, "RPBE": -0.78, "ωB97M-V": -0.74}, "agreement": "The 4 methods with dispersion agree on the sign, and span 0.20 eV, or 28% of r²SCAN+rVV10's value. RPBE, without dispersion, has the same sign as r²SCAN+rVV10."}, {"quantity": "energy of the whole removal from the bulk crystal", "definition": "[one Al atom's share of the bulk crystal] + 2 Hacnac → AlF(acnac)₂ + 2 HF", "eV": {"r²SCAN+rVV10": 2.53, "HSE06-D3(BJ)": 2.23, "rev-vdW-DF2": 2.14, "RPBE": 1.51, "ωB97M-V": 2.36}, "agreement": "The 4 methods with dispersion agree on the sign, and span 0.39 eV, or 15% of r²SCAN+rVV10's value. RPBE, without dispersion, has the same sign as r²SCAN+rVV10."}], "notes": ["In the search for the surface with 2 acnac on its Al atom and 2 F fewer, the learned potential met a form 1.26 eV below its own lowest, in which a ligand was no longer bonded to the reacting atom, and which DFT didn't calculate. That form was passed over, so the state may be metastable.", "The energies of leaving and removal are to the vacancy at the atom's own site. Adding the energy of healing gives them once its neighbours have moved."], "states": {"about": "All of these are r²SCAN+rVV10's, unless a key names another method. An atom's number is its place in the cell, and a bonded neighbour is any atom within about 1.3 times the sum of the covalent radii. A slab's gap and edges are those of the whole thin slab at its k-points, surface states and underside included, so they aren't the material's own. Where a molecule has no bound empty level, its LUMO is a state of its box. The dipole is the whole cell's, and is positive where its positive end is on top. Numbers differ from state to state. Positions are those of the reacting atom, its ligands and their bonded neighbours, or of the atoms around a vacancy, with the vacuum along +z.", "each": [{"state": "the starting surface", "formula": "Al₄₈F₁₄₄", "bonded_neighbours_Å": {"Al16": "F102 1.73, F103 1.75, F101 1.76, F100 1.76, F104 1.76"}, "bonds_that_tie_it_to_the_surface_Å": {"Al16": [1.73, 1.75, 1.76, 1.76, 1.76]}, "bader_charges_e": {"Al16": 2.66}, "gap_eV": {"r²SCAN+rVV10": 6.76, "HSE06-D3(BJ)": 8.2}, "band_edges_from_the_vacuum_eV": {"r²SCAN+rVV10": {"highest_filled": -10.18, "lowest_empty": -3.42}, "HSE06-D3(BJ)": {"highest_filled": -11.37, "lowest_empty": -3.17}}, "dipole_e_Å": 0.0, "positions_Å": "Al16 10.92 3.88 14.53; F100 12.66 4.09 14.42; F101 10.80 5.52 15.13; F102 10.51 4.20 12.88; F103 9.29 3.56 15.10; F104 11.20 2.14 14.41"}, {"state": "the surface with 1 acnac on its Al atom and 1 F fewer", "formula": "Al₄₈C₅H₈NOF₁₄₃", "other_starts_relaxed_by_dft_lie_higher_by_eV": [0.04, 0.18, 0.24], "bonded_neighbours_Å": {"Al16": "F103 1.79, F101 1.81, F104 1.81, F100 1.82, F102 1.86, N198 1.93"}, "bonds_that_tie_it_to_the_surface_Å": {"Al16": [1.79, 1.81, 1.81, 1.82, 1.86]}, "ligands'_bonds_to_metal_atoms_Å": ["acnac: O192–Al18 1.75, N198–Al16 1.93"], "rise_from_its_starting_place_Å": 0.24, "bader_charges_e": {"Al16": 2.64, "O192": -1.4, "N198": -1.45, "sum over the ligands": -0.77}, "gap_eV": {"r²SCAN+rVV10": 3.64, "HSE06-D3(BJ)": 4.52}, "dipole_e_Å": 1.19}, {"state": "the surface with 2 acnac on its Al atom and 2 F fewer", "formula": "Al₄₈C₁₀H₁₆N₂O₂F₁₄₂", "other_starts_relaxed_by_dft_lie_higher_by_eV": [0.0, 0.23, 0.33], "bonded_neighbours_Å": {"Al16": "F103 1.79, F101 1.82, F100 1.87, F102 1.87, N212 1.96, O191 1.99"}, "bonds_that_tie_it_to_the_surface_Å": {"Al16": [1.79, 1.82, 1.87, 1.87]}, "ligands'_bonds_to_metal_atoms_Å": ["acnac: O191–Al16 1.99, O191–Al36 1.94, N197–Al17 1.92", "acnac: O206–Al18 1.76, N212–Al16 1.96"], "rise_from_its_starting_place_Å": 0.34, "bader_charges_e": {"Al16": 2.64, "O191": -1.42, "N197": -1.44, "O206": -1.4, "N212": -1.42, "sum over the ligands": -1.6}, "gap_eV": {"r²SCAN+rVV10": 3.31, "HSE06-D3(BJ)": 4.16}, "band_edges_from_the_vacuum_eV": {"r²SCAN+rVV10": {"highest_filled": -6.14, "lowest_empty": -2.83}, "HSE06-D3(BJ)": {"highest_filled": -6.61, "lowest_empty": -2.45}}, "dipole_e_Å": 2.03, "positions_Å": "Al16 10.95 3.75 14.87; Al17 7.38 0.44 14.71; Al18 10.85 0.39 14.76; Al36 7.35 3.90 14.81; F100 12.71 4.12 14.36; F101 10.75 5.55 15.03; F102 10.49 4.05 13.08; F103 11.25 2.08 14.31; O191 9.09 3.46 15.53; C192 8.91 3.44 16.90; C193 9.09 4.76 17.60; C194 8.50 2.39 17.67; C195 8.11 1.00 17.59; C196 8.08 0.36 18.95; N197 7.77 0.26 16.58; H198 9.62 5.49 17.00; H199 8.09 5.16 17.83; H200 9.62 4.64 18.54; H201 8.46 2.71 18.70; H202 7.31 0.84 19.56; H203 7.86 -0.71 18.89; H204 9.03 0.51 19.47; H205 7.54 -0.69 16.88; O206 10.70 0.89 16.44; C207 11.37 0.72 17.53; C208 11.49 -0.68 18.05; C209 11.94 1.77 18.20; C210 12.05 3.13 17.81; C211 12.73 4.00 18.83; N212 11.65 3.71 16.69; H213 11.86 -0.72 19.07; H214 10.52 -1.19 17.99; H215 12.19 -1.25 17.42; H216 12.42 1.54 19.15; H217 12.27 3.86 19.81; H218 13.78 3.71 18.91; H219 12.70 5.05 18.56; H220 11.96 4.68 16.76"}, {"state": "Hacnac", "formula": "C₅H₉NO", "bonded_neighbours_Å": {"H1": "N8 1.02"}, "bader_charges_e": {"H1": 0.51, "O2": -1.21, "N8": -1.28}}, {"state": "HF", "formula": "HF", "bonded_neighbours_Å": {"H1": "F2 0.92"}, "bader_charges_e": {"H1": 0.72, "F2": -0.72}}, {"state": "the surface without its Al atom and 3 F", "formula": "Al₄₇F₁₄₁", "other_starts_relaxed_by_dft_lie_higher_by_eV": [0.11, 0.18, 0.31], "bonded_neighbours_Å": {"F100": "Al14 1.70", "F101": "Al17 1.64", "Al35": "F176 1.64, F146 1.74, F91 1.78, F103 1.85, F141 1.87", "Al15": "F174 1.64, F98 1.77, F97 1.80, F99 1.82, F137 1.84", "Al17": "F101 1.64, F60 1.76, F114 1.81, F64 1.83, F102 1.83", "Al44": "F179 1.64, F171 1.72, F166 1.77, F167 1.85, F172 1.88", "F99": "Al43 1.78, Al15 1.82", "Al43": "F170 1.73, F168 1.75, F172 1.76, F169 1.77, F99 1.78"}, "gap_eV": {"r²SCAN+rVV10": 6.02, "HSE06-D3(BJ)": 7.42}, "dipole_e_Å": 0.46, "positions_Å": "Al15 11.12 7.30 14.75; Al17 10.87 0.34 14.80; Al35 7.53 3.87 14.70; Al43 14.56 7.33 14.50; Al44 14.53 3.80 14.86; F99 12.89 7.02 15.03; F100 10.51 4.28 12.85; F101 11.01 1.89 15.33"}, {"state": "AlF(acnac)₂", "formula": "AlC₁₀H₁₆N₂O₂F", "other_starts_relaxed_by_dft_lie_higher_by_eV": [0.16], "bonded_neighbours_Å": {"Al1": "F2 1.68, O18 1.88, O3 1.89, N9 1.91, N24 1.91"}, "bader_charges_e": {"Al1": 2.59, "F2": -0.89, "O3": -1.34, "N9": -1.43, "O18": -1.34, "N24": -1.43}, "homo_lumo_gap_eV": {"r²SCAN+rVV10": 3.5, "HSE06-D3(BJ)": 4.29}, "positions_Å": "Al1 11.15 9.65 7.93; F2 11.58 9.09 6.41; O3 9.51 8.74 8.06; C4 8.31 9.14 7.83; C5 7.27 8.07 7.79; C6 7.97 10.47 7.64; C7 8.91 11.51 7.71; C8 8.44 12.93 7.53; N9 10.19 11.30 7.91; H10 7.27 7.53 8.74; H11 6.27 8.46 7.60; H12 7.53 7.34 7.01; H13 6.93 10.72 7.46; H14 8.88 13.57 8.29; H15 8.77 13.30 6.56; H16 7.35 13.01 7.58; H17 10.74 12.15 7.94; O18 12.68 10.71 8.22; C19 13.76 10.46 8.86; C20 14.88 11.44 8.66; C21 13.92 9.37 9.71; C22 12.90 8.44 9.96; C23 13.15 7.32 10.91; N24 11.72 8.52 9.36; H25 14.53 12.44 8.94; H26 15.76 11.19 9.25; H27 15.14 11.47 7.60; H28 14.86 9.24 10.22; H29 12.27 7.12 11.52; H30 13.37 6.41 10.35; H31 14.00 7.52 11.57; H32 11.08 7.79 9.65"}, {"state": "AlF₃", "formula": "AlF₃", "bonded_neighbours_Å": {"Al1": "F4 1.63, F3 1.63, F2 1.63"}, "bader_charges_e": {"Al1": 2.6, "F4": -0.87}}, {"state": "the surface without its Al atom and 3 F, with its other metal atoms free to change sites", "formula": "Al₄₇F₁₄₁", "other_starts_relaxed_by_dft_lie_higher_by_eV": [0.34, 0.46, 0.76, 0.89], "bonded_neighbours_Å": {"Al44": "F101 1.77, F100 1.78, F99 1.81, F91 1.90, F102 1.93, F142 1.97", "F102": "Al17 1.89, Al44 1.93", "F99": "Al44 1.81, Al15 1.90", "F100": "Al44 1.78, Al14 1.80", "F101": "Al44 1.77, Al35 1.84", "Al35": "F177 1.63, F175 1.81, F104 1.82, F178 1.83, F101 1.84", "Al16": "F136 1.76, F149 1.78, F105 1.80, F178 1.82, F104 1.82, F103 1.83", "Al33": "F171 1.63, F148 1.77, F147 1.80, F172 1.81, F166 1.89"}, "gap_eV": {"r²SCAN+rVV10": 6.68, "HSE06-D3(BJ)": 8.1}, "dipole_e_Å": 0.27}]}, "run_times": ["r²SCAN+rVV10 relaxation in our DFT code, with the learned potential PET-MAD choosing the steps, 18 runs (188 to 220 atoms): 57 to 734 s each on 16 vCPUs (AMD EPYC, AMD EPYC 9755, Intel Xeon, Intel Xeon 6975P-C).", "r²SCAN+rVV10 single point in our DFT code, with a search for lower electronic states, 18 runs (188 to 220 atoms): 75 to 553 s each on 16 vCPUs (AMD EPYC, AMD EPYC 9755, Intel Xeon, Intel Xeon 6975P-C).", "search for low forms with the learned potential PET-MAD and D3(BJ), 5 runs (188 to 220 atoms): 4,072 to 8,357 s each on 16 vCPUs (AMD EPYC).", "search for low forms with the learned potential PET-MAD and D3(BJ), 3 runs (188 to 192 atoms): 2,976 to 3,801 s each on 32 vCPUs (AMD EPYC).", "rev-vdW-DF2 single point in our DFT code, with a search for lower electronic states, 5 runs (188 to 220 atoms): 57 to 162 s each on 16 vCPUs (AMD EPYC, AMD EPYC 9755).", "RPBE single point in our DFT code, with a search for lower electronic states, 5 runs (188 to 220 atoms): 40 to 171 s each on 16 vCPUs (AMD EPYC, AMD EPYC 9755, Intel Xeon).", "HSE06-D3(BJ) single point in our DFT code, with a search for lower electronic states, 2 runs (188 to 192 atoms): 16 to 24 s each on one H200.", "ωB97M-V single point in our DFT code, with a search for lower electronic states, 2 runs (188 to 192 atoms): 45 to 52 s each on one H200.", "HSE06-D3(BJ) single point in our DFT code, with a search for lower electronic states, 3 runs (188 to 220 atoms): 22 to 29 s each on one H100.", "ωB97M-V single point in our DFT code, with a search for lower electronic states, 3 runs (188 to 220 atoms): 46 to 69 s each on one H100.", "search for a molecule's low forms with the learned potential OrbMol-v2, 4 runs (2 to 32 atoms): 16 to 165 s each on 8 vCPUs (AMD EPYC, Intel Xeon).", "r²SCAN+rVV10 relaxation of a molecule in our DFT code, with the learned potential OrbMol-v2 choosing the steps, 5 runs (2 to 32 atoms): 12 to 297 s each on 16 vCPUs (AMD EPYC, Intel Xeon).", "r²SCAN+rVV10 single point of a molecule in our DFT code, with a search for lower electronic states, 3 runs (2 to 16 atoms): 29 to 53 s each on 8 vCPUs (AMD EPYC).", "rev-vdW-DF2 single point of a molecule in our DFT code, with a search for lower electronic states, 3 runs (2 to 16 atoms): 18 to 33 s each on 8 vCPUs (AMD EPYC).", "RPBE single point of a molecule in our DFT code, with a search for lower electronic states, 3 runs (2 to 16 atoms): 9 to 18 s each on 8 vCPUs (AMD EPYC).", "HSE06-D3(BJ) single point of a molecule in our DFT code, with a search for lower electronic states (16 atoms): 19 s on one H200.", "ωB97M-V single point of a molecule in our DFT code, with a search for lower electronic states (16 atoms): 20 s on one H200.", "HSE06-D3(BJ) single point of a molecule in our DFT code, with a search for lower electronic states, 2 runs (2 to 4 atoms): 19 to 20 s each on 8 vCPUs (AMD EPYC).", "ωB97M-V single point of a molecule in our DFT code, with a search for lower electronic states, 2 runs (2 to 4 atoms): 63 to 66 s each on 8 vCPUs (AMD EPYC).", "r²SCAN+rVV10 single point of a molecule in our DFT code, with a search for lower electronic states, 2 runs (32 atoms): 74 to 81 s each on 16 vCPUs (AMD EPYC).", "rev-vdW-DF2 single point of a molecule in our DFT code, with a search for lower electronic states (32 atoms): 97 s on 16 vCPUs (Intel Xeon).", "RPBE single point of a molecule in our DFT code, with a search for lower electronic states (32 atoms): 41 s on 16 vCPUs (Intel Xeon).", "HSE06-D3(BJ) single point of a molecule in our DFT code, with a search for lower electronic states (32 atoms): 14 s on one H100.", "ωB97M-V single point of a molecule in our DFT code, with a search for lower electronic states (32 atoms): 28 s on one H100.", "r²SCAN+rVV10 single point of the bulk crystal in our DFT code, with a search for lower electronic states (8 atoms): 4 s on 16 vCPUs (AMD EPYC).", "rev-vdW-DF2 single point of the bulk crystal in our DFT code, with a search for lower electronic states (8 atoms): 4 s on 16 vCPUs (AMD EPYC).", "RPBE single point of the bulk crystal in our DFT code, with a search for lower electronic states (8 atoms): 3 s on 16 vCPUs (AMD EPYC).", "HSE06-D3(BJ) single point of the bulk crystal in our DFT code, with a search for lower electronic states (8 atoms): 42 s on 16 vCPUs (AMD EPYC).", "ωB97M-V single point of the bulk crystal in our DFT code, with a search for lower electronic states (8 atoms): 23 s on one H200."]}